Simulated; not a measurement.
{"formula": "Ni2TaAl", "space_group": "Fm-3m", "property": "Bader charges", "method": {"name": "r²SCAN, with Bader's analysis of the density", "program": "our DFT code", "known_error": "In our tests on over 100 crystals, our DFT code's and VASP's mean charges of an element differed by 0.01 e in the median, and by about 0.3 e at most, in perchlorates, where our DFT code's match a calculation with all the electrons."}, "notes": ["A Bader charge is not an oxidation state: in a salt it's usually smaller, and in an alloy it also counts how the atoms share the space.", "Our own script averages the atoms' charges, and gives any maximum of the density on a bond between two like atoms of a non-metal or metalloid to those atoms.", "Electrons between the atoms, as in an electride, count as an atom's unless the density has a maximum there.", "The values leave out spin–orbit coupling.", "The remaining notes are on the crystal's structure and ground state.", "A real form can lie above another if it is made at high pressure or temperature. DFT can also misrank two forms, as r²SCAN puts rutile above anatase, and hcp Co above bcc."], "structure": {"cell": {"a": 5.935}, "sites": [["Ni", "8c", 0.25, 0.25, 0.25], ["Ta", "4a", 0, 0, 0], ["Al", "4b", 0.5, 0.5, 0.5]], "relaxed_in": "r²SCAN", "starting_structure": "a calculated one from the Materials Project"}, "values": {"mean_charges_e": {"Ni": -1.35, "Ta": 1.14, "Al": 1.56}, "mean_basin_volumes_Å3": {"Ni": 15.6, "Ta": 13.8, "Al": 7.2}}, "ground_state": {"method": "r²SCAN", "program": "our DFT code", "energy_above_hull_meV_per_atom": 13, "magnetic_order": "none"}, "notes_on_the_results": {"notes": ["The remaining notes are on the crystal's structure and ground state.", "The crystal lies 13 meV per atom above another structure of this formula, one from Alexandria in space group P6_3/mmc."]}, "run_times": {"this_property": ["Our DFT code, r²SCAN single point with Bader charges (4 atoms, 16×16×16 k-mesh): 17 s on 4 vCPUs (AMD EPYC)."]}}